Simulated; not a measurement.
{"formula": "MnCoZnGa", "space_group": "I-42m", "property": "magnetocrystalline anisotropy and orbital moments", "method": {"name": "r²SCAN with spin–orbit coupling, in the projected form, by second variation, summed by tetrahedra, without the spins' canting", "program": "dft", "known_error": "On 20 ferromagnetic metals in our tests, given their measured structures and orders, it had the measured easy direction for 16 and the anisotropy constant within a factor of two for 10, but another order can reverse its sign. r²SCAN has no unique form for spins that can tilt. On 60 random magnets with small cells, in the DFT code but with smearing, older PAW data and coarser k-meshes, the spin–orbit part in its multicollinear form, which we trust less, differed from the projected form's by a median of 21%, and had the other sign for 6."}, "notes": ["These values belong to the calculated collinear order, which may well not be the real one, and another order would have others.", "The remaining notes are on the crystal's structure and ground state.", "r²SCAN puts the magnetic metals Cr, Fe and Co too low in energy beside many of their compounds, so one that has been made can seem unstable, most of all where that element is among its competing phases.", "r²SCAN can give a metal moments that are too large, or that the real one lacks, and can choose the wrong order."], "caution": "Some of these results are doubtful; see the notes after them.", "structure": {"cell": {"a": 6.01, "c": 11.38}, "sites": [["Mn", "4c", 0, 0.5, 0], ["Mn", "4e", 0, 0, 0.2377], ["Co", "2a", 0, 0, 0], ["Co", "2b", 0, 0, 0.5], ["Co", "4d", 0, 0.5, 0.25], ["Zn", "8i", 0.2435, 0.2435, 0.3745], ["Ga", "8i", 0.2435, 0.2435, 0.6258]], "relaxed_in": "r²SCAN", "starting_structure": "a calculated one from the Open Quantum Materials Database"}, "values": {"anisotropy_constant_MJ_per_m3": -0.036, "anisotropy_energy_meV_per_magnetic_atom": -0.0057, "easy_plane_at_right_angles_to": "c", "direction_is_clear_of_the_k_point_error": false, "spin_magnetisation_T": 0.91, "orbital_moments_μB": {"spins along c": {"Mn1": 0.016, "Mn2": 0.014, "Co3": 0.069, "Co1": 0.086, "Co2": 0.066}, "spins along a": {"Mn1": 0.017, "Mn2": 0.019, "Co3": 0.074, "Co1": 0.07, "Co2": 0.069}}}, "ground_state": {"method": "r²SCAN", "program": "dft", "energy_above_hull_meV_per_atom": 77, "magnetic_order": "ferrimagnetic"}, "notes_on_the_results": {"notes": ["In the calculated order, spins are parallel out to 2.84 Å, and opposed in all of the Co2–Mn2 pairs at 2.98 Å and in none of the Co1–Mn1 pairs at 3.01 Å. An element's sites are numbered as they come in the structure. The real crystal's pattern can be another.", "Spin–orbit coupling is added to the collinear state by second variation. In r²SCAN the spin moments within atomic spheres are Mn1 3.57, Mn2 3.51, Co3 1.29, Co1 1.36, Co2 −1.46, Zn −0.04, Ga −0.07 μB. The magnetic atoms are taken to be those of Mn1, Mn2, Co3, Co1 and Co2.", "The spins come out lying in the plane at right angles to c. Along c they cost 0.0057 meV per magnetic atom more, so K = −0.0356 MJ/m³, to within about 0.0279 from the k-points and how they are summed. K is too near its error, so which direction is easier isn't settled.", "In meV per magnetic atom, the energy along a less that along c is made of −0.0125 from spin–orbit coupling in second variation with smearing, +0.0019 from removing the smearing and +0.0049 from the dipolar fields between the atoms (without a sample's shape). Half the change in each element's spin–orbit energy is Mn −0.0268, Co +0.0113, Zn +0.0018, Ga +0.0010. That splits what two elements cause together equally between them, and would add up to the first part if second order were exact.", "Orbital moments are means over a site's atoms, projected on orthogonalised (Löwdin) atomic orbitals, in second variation, and positive where parallel to the atom's spin.", "The anisotropy field 2|K|/M would be 0.098 T, but no field, magnetic hardness or energy product is given as a value, since K's sign isn't settled.", "The dipolar part is summed over the spin density of the run without spin–orbit coupling. It leaves out each atom's field on itself, taking an atom to be all the points that lie nearest to it. With touching spheres as the atoms, it would be +0.0045 meV per magnetic atom, in place of +0.0049.", "In its projected form, r²SCAN sees the spin density only along the direction that is being tested, so a tilt of the spins away from that direction has no exchange field. Symmetry lets the spins cant when they lie along some of these directions. The projected form leaves out the energy of that canting, which can exceed the whole anisotropy, and reverse its sign.", "The finest k-mesh has 1,728 points. The directions' energies are summed on it by tetrahedra, which have no smearing but converge more slowly with the k-mesh. The density, the spin and orbital moments and the elements' shares have a Gaussian smearing of 0.1 eV. The PAW data and the cutoff, of 561 eV, are the defaults of the DFT code.", "The anisotropy is for 0 K, and includes the dipolar energy. We haven't tested the orbital moments against measurements. The anisotropy belongs to the distorted crystal, and can be quite different in space group F-43m, with which the relaxation began.", "The remaining notes are on the crystal's structure and ground state.", "The crystal's relaxation began in space group F-43m with 4 atoms in the primitive cell, and didn't keep that symmetry."]}, "run_times": {"this_property": ["r²SCAN single point (16 atoms, 6×6×6 k-mesh, spin-polarised): 2.1 min on 4 vCPUs (Intel Xeon).", "NumPy and SciPy, dipolar sum over the spin density: 20 s on 4 vCPUs (Intel Xeon).", "r²SCAN single point with force-theorem magnetic anisotropy, continued from the converged state (16 atoms, 6×6×6 k-mesh, 12×12×12 k-mesh for the non-self-consistent bands, spin-polarised): 21 min on 4 vCPUs (Intel Xeon).", "Together these used 92 vCPU-minutes."]}}